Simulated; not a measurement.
{"formula": "Ca6Ag5Ga", "space_group": "Cmmm", "property": "electric field gradients and quadrupole couplings", "method": {"name": "r²SCAN", "program": "dft", "known_error": "In our tests on 74 crystals, 83 quadrupole couplings of various elements lay typically 10% from the measured ones, and within 25% four times in five, though small ones can be far off."}, "notes": ["The gradients are for atoms at rest. Vzz is the tensor's principal value of largest size. A coupling is the size of eQVzz/h, for the isotope's tabulated quadrupole moment Q (Stone, IAEA, INDC(NDS)-0833, 2021). A site's number counts its element's sites in the structure's order."], "caution": "Some of these results are doubtful; see the notes after them.", "structure": {"cell": {"a": 5.205, "b": 15.593, "c": 7.376}, "sites": [["Ca", "4k", 0, 0, 0.254], ["Ca", "8n", 0, 0.3348, 0.254], ["Ag", "2b", 0.5, 0, 0], ["Ag", "4i", 0, 0.1679, 0], ["Ag", "4j", 0, 0.1656, 0.5], ["Ga", "2c", 0.5, 0, 0.5]], "relaxed_in": "r²SCAN", "starting_structure": "a calculated one from the Alexandria database"}, "values": {"sites": {"Ca1": {"Vzz_1e21_V_per_m2": 0.73, "asymmetry": 0.58, "isotope": "43Ca", "quadrupole_coupling_size_MHz": 0.723, "highest_NQR_line_MHz": 0.149}, "Ca2": {"Vzz_1e21_V_per_m2": -0.48, "asymmetry": 0.46, "isotope": "43Ca", "quadrupole_coupling_size_MHz": 0.478, "highest_NQR_line_MHz": 0.1}, "Ag1": {"Vzz_1e21_V_per_m2": -2.78, "asymmetry": 0.18}, "Ag2": {"Vzz_1e21_V_per_m2": -0.81, "asymmetry": 0.05}, "Ag3": {"Vzz_1e21_V_per_m2": 0.66, "asymmetry": 0.17}, "Ga": {"Vzz_1e21_V_per_m2": 2.32, "asymmetry": 0.07, "Vzz_axis": "along c", "isotope": "69Ga", "quadrupole_coupling_size_MHz": 9.61, "highest_NQR_line_MHz": 4.81}}}, "ground_state": {"method": "r²SCAN", "program": "dft", "energy_above_hull_meV_per_atom": 33, "magnetic_order": "none"}, "notes_on_the_results": {"notes": ["By Löwdin's projections, Ga's p orbital along the axis of Vzz holds 0.91 electrons, and the two across it 0.97 each on average. These counts move charge from anions to cations, so they compare only between sites with like neighbours, and to about 0.03 electron. In our tests an imbalance of under 0.2 electron followed the gradient poorly.", "At Ca1, Ca2, Ag1, Ag2 and Ag3, a coarser mesh of k-points may change the gradient by up to a quarter, or by 0.04 × 10²¹ V/m² where it is small."]}, "run_times": {"this_property": ["r²SCAN single point with electric field gradients, 2 runs (12 atoms): 12 s (320 k-points) and 22 s (576 k-points) on 16 vCPUs (AMD EPYC).", "r²SCAN single point (12 atoms, 320 k-points): 21 s on 16 vCPUs (AMD EPYC).", "Together these used 15 vCPU-minutes."]}}